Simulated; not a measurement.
{"series": "The step along [1-11] between (110) terraces, on the (5 4 -1) faces of B2 crystals", "what_changes": "the crystal", "about": "These values are gathered from the members' own records, and the series may have further members that aren't given here. A pair of members is compared in the methods that have both. The methods disagree on it if two put it in opposite orders, each by more than any stated margin, and it's otherwise too close to tell if one is within that margin. Signs are counted likewise. A percentage is null where the mean size is within the margin. Agreement between methods doesn't show that they're right.", "quantities": [{"quantity": "the step's energy, in meV/Å", "methods_and_checks": ["Single points in VASP on PBEsol's structures, each stretched to the method's own bulk lattice, at 0 K and with no reconstruction. The slabs are about 18 Å thick, with 0.3 eV of smearing. The method missed our check against 13 measured step energies: r²SCAN+rVV10 was within 20% on Cu, Ag, Pt and Pb, but far off on TiN(111) and Nb(110). Its dipoles were 28% and 76% under two measured ones."], "members": [{"member": "NiAl", "r²SCAN+rVV10": 152.5, "PBEsol": 141.2, "RPBE": 116.6, "LDA": 145.2}, {"member": "RuAl", "note": "In r²SCAN+rVV10, spin lowers the thinner slab by 27 meV for each period of step, so that method's values, which are without spin, aren't of its lowest state. The other methods weren't tried with spin.", "r²SCAN+rVV10": 167.4, "PBEsol": 158.8, "RPBE": 138.1, "LDA": 161.9}], "agreement": {"margin": 3.0, "all methods": {"on_each_member's_sign": {"agree": 2, "disagree": 0}, "on_each_pair's_order": {"agree": 1, "disagree": 0}}, "PBEsol against r²SCAN+rVV10": {"on_each_member's_sign": {"agree": 2, "disagree": 0}, "on_each_pair's_order": {"agree": 1, "disagree": 0}, "mean_difference": -9.95, "mean_absolute_difference_as_percent_of_the_mean_size": 6.2, "mean_absolute_difference_in_changes_between_members_as_percent_of_their_mean_size": 18.1}, "RPBE against r²SCAN+rVV10": {"on_each_member's_sign": {"agree": 2, "disagree": 0}, "on_each_pair's_order": {"agree": 1, "disagree": 0}, "mean_difference": -32.6, "mean_absolute_difference_as_percent_of_the_mean_size": 20.4, "mean_absolute_difference_in_changes_between_members_as_percent_of_their_mean_size": 44.3}, "LDA against r²SCAN+rVV10": {"on_each_member's_sign": {"agree": 2, "disagree": 0}, "on_each_pair's_order": {"agree": 1, "disagree": 0}, "mean_difference": -6.4, "mean_absolute_difference_as_percent_of_the_mean_size": 4.0, "mean_absolute_difference_in_changes_between_members_as_percent_of_their_mean_size": 12.1}}}, {"quantity": "the step's dipole, in debye for each period", "methods_and_checks": ["Single points in VASP on PBEsol's structures, each stretched to the method's own bulk lattice, at 0 K and with no reconstruction. The slabs are about 18 Å thick, with 0.3 eV of smearing. The method missed our check against 13 measured step energies: r²SCAN+rVV10 was within 20% on Cu, Ag, Pt and Pb, but far off on TiN(111) and Nb(110). Its dipoles were 28% and 76% under two measured ones."], "members": [{"member": "NiAl", "PBEsol": 0.186, "RPBE": 0.17, "LDA": 0.18}, {"member": "RuAl", "note": "In r²SCAN+rVV10, spin lowers the thinner slab by 27 meV for each period of step, so that method's values, which are without spin, aren't of its lowest state. The other methods weren't tried with spin.", "r²SCAN+rVV10": 0.092, "PBEsol": 0.089, "RPBE": 0.081, "LDA": 0.087}], "agreement": {"margin": 0.02, "all methods": {"on_each_member's_sign": {"agree": 2, "disagree": 0}, "on_each_pair's_order": {"agree": 1, "disagree": 0}}, "RPBE against PBEsol": {"on_each_member's_sign": {"agree": 2, "disagree": 0}, "on_each_pair's_order": {"agree": 1, "disagree": 0}, "mean_difference": -0.012, "mean_absolute_difference_as_percent_of_the_mean_size": 8.7, "mean_absolute_difference_in_changes_between_members_as_percent_of_their_mean_size": 8.2}, "LDA against PBEsol": {"on_each_member's_sign": {"agree": 2, "disagree": 0}, "on_each_pair's_order": {"agree": 1, "disagree": 0}, "mean_difference": -0.004, "mean_absolute_difference_as_percent_of_the_mean_size": 2.9, "mean_absolute_difference_in_changes_between_members_as_percent_of_their_mean_size": 4.1}}}]}